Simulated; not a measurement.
{"material": "amorphous SiO₂/largely crystalline HfO₂ with an oxide layer of 50% Mg and 50% Th", "family": "dipole layers between amorphous silica and largely crystalline hafnia", "design": {"dopant": "Th", "codopant": "Mg", "share": 50}, "added_cations_1e14_per_cm2": {"Mg": 3.63, "Th": 3.63}, "method": "Learned potentials made this structure. NEP89 quenched the two films, and PET-MAD relaxed them, and then, with every mass set to 25 u, melted the middle of the stack at 5000 K, held it at 3200 K for 4.5 ps, cooled it to 1400 K in 9 ps and then to 100 K, and relaxed it. r²SCAN at 500 eV (PAW, Γ point, dipole correction) then relaxed it for up to 12 steps, towards 0.12 eV/Å. Atoms tagged 0 stayed where the potentials put them, and those tagged 2 moved as one body. The undoped stacks' and crystalline oxides' values were calculated beforehand in the DFT code, with the same PAW files. A threshold shift is the vacuum step of a blank, which is the same stack with a layer of HfO₂, less this stack's.", "check_against_measurements": "This method missed its check: for six elements, differences between mean shifts were 0.32 V off, where 0.25 was allowed and predicting no change gives 0.44. That supports a large change's direction, and not its size. The other quantities are unchecked. No measured shift was compared for Th.", "limits": "There is no silicon channel, gate metal or fixed charge, and the layer was put at the interface by hand. The potentials have no explicit long-range electrostatics. PET-MAD's energies favour large dipoles more than r²SCAN's do, so it probably exaggerates differences between layers. The slab's free faces can set its gap. The melt's height is fixed by an assumed volume for each oxide, which the added thickness mostly repeats.", "note": "This is one small glass. Its step scatters from glass to glass by 0.6 to 1.2 V, depending on the layer, so only the mean of many is a prediction. A state's shares are as the DFT code divides it among the atoms, and another division would give other shares.", "zero_of_the_shifts": "The blank only adds HfO₂ to HfO₂, which should shift nothing, yet its vacuum step lies 0.26 ± 0.05 V from that of the stack with no layer, for an unknown cause. So the zero of these shifts is unsure by about that much, and those from the blank were mostly more negative than the measured ones.", "threshold_shift_of_all_cells_V": {"mean": -0.279, "standard_error": 0.066, "cells": 128, "mean_from_the_stack_with_no_layer": -0.014}, "r2SCAN": {"vacuum_step_hafnia_less_silica_eV": -1.968, "slab_gap_eV": 3.199, "highest_filled_state_shares": {"O": 0.94, "Si": 0.05, "Hf": 0.0, "Mg": 0.01, "Th": 0.0}, "lowest_empty_state_shares": {"O": 0.4, "Si": 0.0, "Hf": 0.6, "Mg": 0.0, "Th": 0.0}, "threshold_shift_V": 0.507, "largest_force_left_eV_per_angstrom": 0.918, "dopants": {"Mg": {"effective_coordination_number": 4.04, "oxygen_bond_angstrom": 2.026, "share_of_its_oxygens_on_Si": 0.56, "share_of_its_oxygens_on_Hf": 0.5}, "Th": {"effective_coordination_number": 5.16, "oxygen_bond_angstrom": 2.341, "share_of_its_oxygens_on_Si": 0.74, "share_of_its_oxygens_on_Hf": 0.26}}, "Si_O_Si_bridges": 35, "oxygens_on_one_Si": 26, "O_O_bonds": 0}, "structure_from_the_learned_potentials": {"cell_angstrom": [10.5, 10.5, 29.0], "elements": "O Si O O O O O O O O O O O Si Si Si O O Si Si O O O O Si Si O Si Si O Si O Si O O O O Si O Si Si O O O Si O O O O O Si O O O O O O O Si O Si O Si O O Si Si Si Si O O O Hf O O Hf Hf O O O O O O O O O O O O Hf O O O Hf O Hf O O O O O O Hf O Hf O O Hf Hf Hf O O Hf O O O Hf Hf O O O O Hf O Hf Hf O Hf O Hf O Hf O O Hf Hf O O O Hf O O O Hf Mg O Th O O O O Th Mg O Th O O O O Mg Th Mg O O", "tags": "01100111000100001100110111110001100100111000001010010110000111100011001111121122222111212221111211212221112211212222112211212122112221122211121211111111111111111111", "positions_angstrom": [[9.02, 7.674, 6.178], [7.652, 6.891, 18.308], [0.627, 7.2, 10.539], [6.569, 7.898, 8.788], [5.704, 0.952, 7.829], [4.825, 1.894, 16.673], [8.858, 10.229, 13.034], [2.269, 1.562, 10.128], [7.184, 9.766, 6.24], [5.627, 4.313, 5.612], [6.888, 3.154, 7.496], [2.599, 3.513, 13.643], [9.786, 10.264, 6.137], [10.114, 6.482, 6.516], [3.222, 9.884, 6.458], [6.782, 3.162, 5.868], [3.037, 8.751, 13.379], [2.544, 4.301, 11.367], [4.653, 4.762, 6.877], [9.652, 3.538, 6.152], [5.861, 5.992, 10.596], [0.896, 0.031, 12.259], [3.261, 10.345, 8.01], [6.815, 1.304, 12.09], [6.311, 6.057, 12.2], [1.951, 7.733, 9.941], [3.196, 7.516, 11.06], [10.393, 9.698, 13.233], [9.175, 4.836, 8.774], [6.327, 1.685, 5.378], [5.993, 0.391, 6.305], [6.75, 10.285, 9.876], [4.712, 0.844, 15.411], [0.166, 2.249, 6.011], [3.303, 5.57, 6.453], [2.048, 9.437, 9.929], [5.41, 5.811, 7.843], [2.508, 6.942, 6.87], [5.724, 2.32, 9.936], [8.731, 2.812, 15.503], [7.634, 8.954, 9.471], [2.224, 7.022, 8.462], [3.272, 8.268, 6.377], [9.987, 6.098, 8.108], [8.67, 9.215, 6.668], [1.891, 0.118, 5.836], [8.266, 8.393, 10.76], [4.352, 3.371, 7.714], [4.485, 0.55, 11.378], [10.084, 5.055, 5.705], [0.534, 0.724, 6.54], [9.877, 4.318, 10.106], [1.067, 7.062, 6.158], [5.183, 7.157, 12.815], [8.267, 1.876, 14.289], [8.748, 9.251, 8.29], [8.274, 3.358, 5.296], [9.363, 3.619, 7.735], [5.638, 2.512, 8.302], [9.033, 3.044, 18.582], [5.959, 0.82, 10.775], [7.883, 6.258, 12.538], [8.284, 1.212, 12.828], [4.597, 10.316, 5.738], [0.81, 0.624, 8.169], [6.348, 6.304, 9.043], [3.584, 7.39, 12.636], [1.999, 4.796, 12.852], [2.168, 0.381, 9.059], [7.698, 5.417, 9.038], [5.286, 9.21, 17.839], [5.794, 4.671, 12.992], [2.195, 9.1, 15.297], [5.803, 10.212, 15.267], [10.439, 0.585, 18.884], [2.024, 0.884, 23.271], [1.809, 10.163, 19.511], [2.042, 3.802, 17.864], [3.773, 7.283, 23.703], [3.773, 10.09, 23.644], [7.272, 10.092, 23.651], [7.275, 2.033, 23.702], [3.774, 4.84, 23.649], [7.414, 2.823, 16.497], [9.259, 2.072, 11.872], [7.165, 3.726, 20.07], [9.014, 4.887, 21.695], [4.126, 4.878, 15.86], [9.023, 7.608, 21.887], [9.023, 0.886, 23.274], [5.522, 10.135, 21.69], [5.576, 4.04, 18.066], [2.041, 8.994, 17.905], [7.038, 2.475, 18.424], [0.465, 3.635, 19.993], [2.024, 6.135, 23.276], [7.508, 6.278, 19.853], [7.554, 0.565, 18.815], [9.013, 10.136, 21.689], [0.192, 6.082, 19.329], [7.272, 4.843, 23.657], [5.523, 4.887, 21.694], [5.525, 0.885, 23.275], [10.093, 2.402, 16.279], [5.584, 5.296, 19.654], [3.732, 9.237, 19.933], [3.774, 2.031, 23.701], [0.274, 3.471, 22.175], [2.028, 5.107, 19.518], [3.796, 7.875, 18.192], [2.021, 4.882, 21.693], [6.023, 6.746, 17.961], [3.776, 8.721, 22.172], [2.025, 2.356, 21.884], [5.524, 7.608, 21.89], [2.021, 10.131, 21.688], [5.67, 10.173, 19.505], [9.124, 4.825, 19.56], [0.272, 10.09, 23.641], [0.275, 7.283, 23.701], [3.766, 3.843, 19.983], [5.229, 1.599, 19.246], [0.274, 8.72, 22.171], [2.716, 6.185, 13.436], [7.274, 3.476, 22.178], [0.406, 2.419, 18.109], [7.275, 7.284, 23.704], [3.774, 3.472, 22.175], [0.272, 8.855, 20.03], [2.404, 5.857, 15.935], [0.276, 2.031, 23.7], [9.022, 6.137, 23.279], [5.526, 2.358, 21.889], [7.177, 8.946, 20.131], [8.954, 9.74, 19.509], [5.525, 6.136, 23.279], [9.024, 2.36, 21.887], [0.273, 4.841, 23.646], [0.497, 9.913, 14.738], [3.837, 2.702, 18.166], [8.554, 4.347, 14.948], [2.024, 7.605, 21.886], [3.904, 6.42, 19.685], [7.273, 8.725, 22.175], [5.834, 8.441, 15.888], [3.737, 7.701, 16.085], [4.412, 2.962, 12.386], [8.711, 8.164, 18.154], [10.214, 8.038, 13.136], [3.203, 0.223, 15.615], [7.104, 6.898, 15.444], [0.56, 2.862, 11.153], [0.483, 7.523, 17.945], [0.387, 4.87, 12.732], [6.273, 4.94, 15.748], [2.27, 6.374, 17.876], [2.339, 1.397, 18.67], [4.744, 1.843, 14.105], [8.427, 5.6, 17.666], [9.474, 7.189, 11.438], [9.655, 6.26, 14.5], [2.725, 10.09, 11.766], [0.766, 5.02, 15.353], [0.927, 7.499, 15.902]]}, "structure_after_r2SCAN": {"cell_angstrom": [10.5, 10.5, 29.0], "elements": "O Si O O O O O O O O O O O Si Si Si O O Si Si O O O O Si Si O Si Si O Si O Si O O O O Si O Si Si O O O Si O O O O O Si O O O O O O O Si O Si O Si O O Si Si Si Si O O O Hf O O Hf Hf O O O O O O O O O O O O Hf O O O Hf O Hf O O O O O O Hf O Hf O O Hf Hf Hf O O Hf O O O Hf Hf O O O O Hf O Hf Hf O Hf O Hf O Hf O O Hf Hf O O O Hf O O O Hf Mg O Th O O O O Th Mg O Th O O O O Mg Th Mg O O", "tags": "01100111000100001100110111110001100100111000001010010110000111100011001111121122222111212221111211212221112211212222112211212122112221122211121211111111111111111111", "positions_angstrom": [[9.02, 7.674, 6.178], [7.525, 7.013, 17.618], [0.704, 7.245, 10.572], [6.569, 7.898, 8.788], [5.704, 0.952, 7.829], [4.717, 2.104, 16.033], [8.688, 10.246, 12.908], [2.245, 1.627, 10.088], [7.184, 9.766, 6.24], [5.627, 4.313, 5.612], [6.888, 3.154, 7.496], [1.751, 3.402, 12.916], [9.786, 10.264, 6.137], [10.114, 6.482, 6.516], [3.222, 9.884, 6.458], [6.782, 3.162, 5.868], [2.821, 8.747, 13.221], [2.518, 4.744, 11.106], [4.653, 4.762, 6.877], [9.652, 3.538, 6.152], [5.768, 5.999, 10.558], [0.685, 0.237, 12.094], [3.261, 10.345, 8.01], [6.545, 1.19, 12.09], [6.154, 6.081, 12.153], [2.001, 7.747, 9.918], [3.261, 7.506, 10.975], [10.241, 9.788, 13.089], [9.175, 4.836, 8.774], [6.327, 1.685, 5.378], [5.993, 0.391, 6.305], [6.782, 10.237, 9.914], [4.467, 1.03, 14.824], [0.166, 2.249, 6.011], [3.303, 5.57, 6.453], [2.015, 9.462, 9.936], [5.41, 5.811, 7.843], [2.508, 6.942, 6.87], [5.644, 2.301, 9.932], [8.692, 2.982, 15.099], [7.668, 8.9, 9.476], [2.224, 7.022, 8.462], [3.272, 8.268, 6.377], [9.987, 6.098, 8.108], [8.67, 9.215, 6.668], [1.891, 0.118, 5.836], [8.335, 8.224, 10.69], [4.352, 3.371, 7.714], [4.315, 0.412, 11.118], [10.084, 5.055, 5.705], [0.534, 0.724, 6.54], [9.873, 4.321, 10.116], [1.067, 7.062, 6.158], [5.054, 7.164, 12.871], [8.422, 2.1, 13.806], [8.748, 9.251, 8.29], [8.274, 3.358, 5.296], [9.363, 3.619, 7.735], [5.638, 2.512, 8.302], [8.983, 3.191, 18.161], [5.824, 0.708, 10.722], [7.658, 6.324, 12.624], [8.091, 1.186, 12.526], [4.597, 10.316, 5.738], [0.81, 0.624, 8.169], [6.348, 6.304, 9.043], [3.456, 7.391, 12.57], [1.634, 4.998, 12.472], [2.168, 0.381, 9.059], [7.698, 5.417, 9.038], [5.259, 9.368, 17.348], [5.558, 4.66, 12.841], [2.04, 9.192, 15.178], [5.583, 10.417, 14.701], [10.423, 0.731, 18.458], [1.986, 1.028, 22.79], [1.793, 10.366, 19.004], [1.935, 4.036, 17.379], [3.735, 7.426, 23.221], [3.735, 10.234, 23.162], [7.234, 10.235, 23.17], [7.236, 2.177, 23.22], [3.735, 4.984, 23.167], [7.337, 2.874, 16.035], [8.834, 1.843, 11.24], [7.105, 3.867, 19.629], [8.975, 5.031, 21.214], [3.955, 4.75, 15.711], [8.984, 7.752, 21.406], [8.984, 1.03, 22.792], [5.484, 10.279, 21.208], [5.62, 4.155, 17.596], [2.044, 9.18, 17.418], [7.016, 2.601, 17.981], [0.432, 3.752, 19.534], [1.985, 6.278, 22.794], [7.474, 6.427, 19.248], [7.527, 0.696, 18.362], [8.974, 10.279, 21.208], [0.143, 6.21, 18.965], [7.233, 4.986, 23.175], [5.484, 5.03, 21.213], [5.486, 1.029, 22.794], [10.037, 2.545, 15.877], [5.562, 5.414, 19.202], [3.706, 9.365, 19.466], [3.735, 2.174, 23.22], [0.236, 3.615, 21.694], [2.002, 5.251, 19.1], [3.85, 7.948, 17.805], [1.983, 5.026, 21.212], [5.801, 6.851, 17.62], [3.737, 8.864, 21.691], [1.986, 2.5, 21.402], [5.485, 7.751, 21.408], [1.982, 10.275, 21.207], [5.632, 10.342, 19.004], [9.037, 5.003, 19.074], [0.233, 10.234, 23.16], [0.236, 7.426, 23.22], [3.729, 3.971, 19.466], [5.156, 1.74, 18.637], [0.236, 8.863, 21.69], [2.603, 6.118, 13.341], [7.235, 3.62, 21.697], [0.363, 2.585, 17.692], [7.237, 7.428, 23.222], [3.736, 3.615, 21.694], [0.261, 8.975, 19.506], [2.278, 5.848, 15.677], [0.237, 2.175, 23.219], [8.984, 6.281, 22.797], [5.488, 2.502, 21.408], [7.134, 9.102, 19.67], [8.902, 9.842, 18.999], [5.486, 6.28, 22.798], [8.985, 2.503, 21.406], [0.234, 4.985, 23.165], [0.384, 10.048, 14.564], [3.789, 2.966, 17.532], [8.398, 4.51, 14.615], [1.985, 7.749, 21.404], [3.856, 6.542, 19.352], [7.235, 8.869, 21.694], [5.663, 8.654, 15.342], [3.674, 7.742, 15.718], [4.054, 3.133, 11.781], [8.598, 8.304, 17.643], [10.148, 8.158, 12.99], [3.028, 0.373, 15.182], [7.082, 7.125, 15.52], [0.32, 2.58, 11.151], [0.461, 7.704, 17.688], [0.077, 5.407, 12.559], [6.161, 5.049, 15.36], [2.22, 6.597, 17.579], [2.313, 1.598, 18.139], [4.275, 2.003, 13.512], [8.39, 5.698, 17.139], [9.554, 6.977, 11.37], [9.535, 6.488, 14.47], [2.595, 10.149, 11.768], [0.636, 5.069, 15.13], [0.783, 7.562, 15.682]]}, "run_times": ["melt and quench of 2 cells with the learned potential PET-MAD, 64 runs (164 atoms): 2,047 to 6,307 s each on 4 vCPUs (AMD EPYC, Intel Xeon).", "r²SCAN relaxation, 128 runs (164 atoms): 174 to 1,179 s each on 16 vCPUs (AMD EPYC, Intel Xeon).", "HSE06 single point, 4 runs (164 atoms): 700 to 747 s each on 16 vCPUs (AMD EPYC)."]}